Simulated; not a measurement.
{"formula": "La2Ni2Zn", "space_group": "Cmmm", "property": "optical response and colour of a metal", "method": {"name": "r²SCAN", "program": "dft", "known_error": "In our tests on 21 metals, its reflectance near 633 nm missed the measured one by 4 percentage points in the median, but by 19 to 28 in copper, TiN and AuAl₂, and in an earlier test by 38 in VN."}, "notes": ["The spectrum is that of independent particles, without local fields or spin–orbit coupling. The free electrons' damping isn't calculated, but taken as 0.1 eV. The transitions between bands are smeared by 0.1 eV, and their lifetimes, which would smooth peaks and dips, are left out.", "A reflectance is a flat surface's at normal incidence, and the colour is that of its mirror reflection in daylight. They and ε are means over polarisations. The film is free-standing and has that mean ε, and the sunlight is AM1.5G. The sphere is far smaller than the wavelength, and a value for a range is a mean over photon energy.", "r²SCAN misplaces the f levels of La, so the transitions from or to them are unreliable.", "The lowest plasmon is taken as the first energy at which ε₁ rises through zero with an ε₂ under 2, or under 5 if that zero is sharp. The strongest peak of energy loss can lie far higher. Over 8 eV ε₁ often grazes zero, so the plasmon can be many eV wide, and another zero could have counted. Its energy hasn't been tested against measurement."], "values": {"unscreened_plasma_energy_of_free_electrons_eV": 3.87, "least_unscreened_plasma_energy_over_polarisations_eV": 2.94, "polarisation_of_plasmon_and_onset": "along c", "lowest_plasmon_eV": 12.34, "interband_onset_eV": null, "reflectance_percent": {"450 nm": 57, "550 nm": 60, "633 nm": 62, "650 nm": 62}, "permittivity_at_633_nm": {"ε1": -8.0, "ε2": 22}, "interband_ε2": {"0.5 eV": 81, "0.75 eV": 49, "1 eV": 38, "1.25 eV": 32, "1.5 eV": 26, "2 eV": 21, "3 eV": 10, "5 eV": 6.4}, "plasmonic_quality_−ε1/ε2_at_633_nm": 0.36, "colour_CIELAB": {"L*": 82, "a*": 2, "b*": 3, "C*": 4}, "sunlight_absorbed_by_an_opaque_piece_percent": 37, "daylight_through_a_10_nm_film_percent": 25, "width_of_hyperbolic_range_eV": 0.0, "absorption_of_a_small_sphere_in_water_um2_per_um3": {"400 to 700 nm": 18, "700 to 1350 nm": 4.8}, "mean_interband_ε2_from_800_to_2500_nm": 42}, "structure": {"cell": {"a": 3.995, "b": 13.82, "c": 3.876}, "sites": [["La", "4i", 0, 0.1309, 0], ["Ni", "4j", 0, 0.3034, 0.5], ["Zn", "2c", 0.5, 0, 0.5]], "relaxed_in": "r²SCAN", "starting_structure": "a guess, made by putting other elements into another crystal's structure, and relaxing or resizing it with learned potentials"}, "ground_state": {"method": "r²SCAN", "program": "dft", "energy_above_hull_meV_per_atom": 7, "magnetic_order": "none"}, "notes_on_the_results": {"notes": ["The free electrons' plasma energy is 3.87 eV (4.3 along a, 2.9 along b and 4.3 along c). The plasmon is given for light polarised along c, where the crystal conducts best. That polarisation's ε₁ first rises through zero at 1.16 eV, but with an ε₂ of 29 that is too damped to count as a plasmon. The lowest zero that is sharp, or has little loss, is the plasmon at 12.34 eV.", "For light polarised along c, the ε₂ of the transitions between bands is already over 1 at 0.3 eV, the lowest energy that is looked at, so no onset is given. A clear window, in which it stays under 1 just above the plasmon, is looked for only where the plasmon lies under 5 eV.", "At 633 nm, by axis, ε is −9.8 + 23i along a, −3.5 + 16i along b and −11 + 27i along c. Depending on the polarisation, it reflects 65% along a, 55% along b and 66% along c, a contrast of 11 points.", "The absorption of a small sphere of it in water has no strong, clear peak between 0.5 and 5 eV, but rises to 84 μm² per μm³ by 5 eV. The sphere's plasmon needs ε₁ near −3.5 and a small ε₂.", "From 1.16 eV to 1.68 eV, ε₁ is negative for one polarisation and positive for another, and that is the widest of several such stretches. But to count as hyperbolic it has to be larger in size than ε₂ in both, and no such range is 0.05 eV wide. Within that stretch it comes nearest at 1.28 eV, where ε is −12 + 32i along a, −15 + 35i along b and 1.7 + 30i along c."]}, "run_times": {"this_property": ["r²SCAN single point with independent-particle optics (5 atoms, 576 k-points, 288-point k-mesh for the optics, 101 bands, k·p interpolation between the k-points): 92 s on 4 vCPUs (Intel Xeon)."]}}